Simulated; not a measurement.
{"molecule": "GeMe(NH2)3", "what": "How triamino(methyl)germane ionises, takes up an electron and breaks into ions, in the gas", "formula": "CH9GeN3", "ligands": {"Me": "methyl", "NH2": "amido"}, "about": "Each species is calculated as one molecule in vacuum, in its lowest form found. Molecules are chosen to fill series, and some have never been made.", "series": ["The ions of MMe(NH2)3, in the gas", "The ions of Ge(NH2)3X, in the gas", "The ions of GeMeX3, in the gas", "The ions of GeMe₄₋ₙ(NH2)ₙ, in the gas", "The ions of GeMe(NH2)ₙ, in the gas", "Ions by the loss of Me from MMe(NH2)3, in the gas", "Ions by the loss of X from Ge(NH2)3X, in the gas", "Ions by the loss of Me from GeMeX3, in the gas", "Ions by the loss of Me from GeMe₄₋ₙ(NH2)ₙ, in the gas", "Ions by the loss of Me from GeMe(NH2)ₙ, in the gas", "Ions by the loss of NH2 from MMe(NH2)3, in the gas", "Ions by the loss of NH2 from Ge(NH2)3X, in the gas", "Ions by the loss of X from GeMeX3, in the gas", "Ions by the loss of NH2 from GeMe₄₋ₙ(NH2)ₙ, in the gas", "Ions by the loss of NH2 from GeMe(NH2)ₙ, in the gas"], "method": {"program": "PySCF 2.15.1, with density fitting. Our own code converges most of its orbitals, by direct minimisation, moves the atoms, and does some of its sums in a faster order.", "structures": "Relaxed in ωB97X-D3(BJ) and def2-TZVP (def2-SVP on C and H past 12 atoms), with core potentials beyond Kr, and with diffuse s and p functions for an anion. Differences of its forces gave the harmonic vibrations. Hirshfeld's charges and spins rest on spherical, spin-restricted Hartree–Fock atoms in their ground configurations, with fractional fillings.", "search": "A neutral's shapes, conformers and spins were searched with the learned potential OrbMol-v2, and then with DFT. Each ion was relaxed in its likely spins, first in def2-SVP, from the neutral's structure, from forms that the potential proposed and, with up to 8 atoms, from stretched and bent ones. It's the lowest form that any start reached, even if its bonds changed. Other isomers weren't searched for, and may lie lower.", "energies": "Differences of single points on those structures, with all electrons and scalar relativity (X2C), in x2c-TZVPPall with diffuse s, p and d functions (on H, x2c-TZVPall with a diffuse s). Each electronic state is the lowest found in ωB97X-D3(BJ), and the other methods start from it. Open shells are unrestricted, and so is a singlet where that was found to lower it. The main method is ωB97M-V, whose VV10 term is added after convergence, and B2GP-PLYP is a double hybrid. Each species has the spin that is lowest in ωB97M-V, unless all three other functionals put another lower. PBE0, and r²SCAN more so, tend to spread a hole or an extra electron too widely, which makes such ions too stable. An anion counts only if it holds its electron, in ωB97M-V and at its own structure, since the energy of one that doesn't depends on the basis.", "CCSD(T)": "On BHandHLYP's determinant of the same state, in x2c-QZVPPall with diffuse s to f functions (on H, x2c-TZVPPall with diffuse s and p). The empty orbitals are cut to the natural ones with fillings over about 10⁻⁴, and MP2 adds the rest. The valence is correlated, with the outer core of groups 1 to 12 and the filled d shell of groups 13 and 14. It isn't extrapolated to a complete basis.", "shared_terms": "Every method's value includes the same spin–orbit shift, from two-component X2C with Boettger's screening, in a split-valence basis, with 30% exact and 70% non-collinear Slater exchange, whose spin part is scaled where a transition metal's spin would otherwise change. In tests that scaling itself lowered a state by up to 0.14 eV (2% of an ionisation energy), and which states had it isn't recorded. The shift can also miss much of a degenerate level's lowering, which matters most in small radicals of heavy metals. Adiabatic values and thresholds are for 0 K, with the same unscaled zero-point energies. Vertical ones have none. An affinity is positive where the anion lies below the neutral.", "neutrals_whose_search_was_refined_in_PBE0-D3(BJ)_in_dft": ["GeMe(NH2)3", "Ge(NH2)3", "CH3", "GeMe(NH2)2", "NH2"]}, "checks_against_measurements": ["On 58 measured vertical ionisation energies of main-group molecules (all closed-shell, and mostly halides, hydrides and organics), ωB97M-V is off by a mean of 0.14 eV (1.3%), which passes the limit of 3% that was set beforehand, as do its trends. It had no case like this one, so this counts as unchecked.", "On 34 measured adiabatic ionisation energies of main-group molecules (mostly small hydrides, halides and alkyls, and none of Ga, In, Sn or Zn), ωB97M-V is off by a mean of 0.16 eV (1.6%), which passes the limit of 3% that was set beforehand, as do its trends. It had no case like this one, so this counts as unchecked.", "On 16 measured thresholds of dissociative ionisation (of halomethanes, three hydrides and three carbonyls), ωB97M-V is off by a mean of 0.25 eV (2.1%), which passes the limit of 3% that was set beforehand, as do its trends. It had no case like this one, so this counts as unchecked.", "Vertical affinities and the other thresholds have no check of their own."], "check_of_the_search": "120 of these molecules, of up to 25 atoms, were drawn at random and calculated again from other starts, with twice the search. Of 63 main-group ones, 59 kept their ionisation energies and adiabatic affinity within 0.05 eV (about 0.5% of an ionisation energy), and in 1 a value changed by over 0.2 eV or only one search found the ion. Of 57 with a transition metal, 54 kept their ionisation energies and adiabatic affinity within 0.05 eV (about 0.5% of an ionisation energy), and in none a value changed by over 0.2 eV or only one search found the ion.", "check_in_a_second_code": "Psi4 1.11 repeated ωB97M-V's single points for 56 small molecules drawn at random, from its own first guess and with no search for the electronic state. Of 99 adiabatic ionisation energies and affinities, 88 agree within 0.02 eV (about 0.2% of an ionisation energy, or 1% of an affinity), and 9 differ by over 0.1 eV. In 8 of those Psi4's total energies are the higher, as they would be if it stopped in a higher state. The median difference is 0.3 meV. ", "ionisation": {"vertical_ionisation_energy": {"eV": {"ωB97M-V": 9.1, "PBE0-D3(BJ)": 8.73, "r²SCAN-D4": 8.44, "B2GP-PLYP-D3(BJ)": 8.99, "CCSD(T)": 9.12}, "agreement": "They agree on its sign, and span 0.68 eV (7% of ωB97M-V's).", "of_which_eV": {"spin–orbit": 0.0}}, "adiabatic_ionisation_energy": {"eV": {"ωB97M-V": 8.37, "PBE0-D3(BJ)": 8.11, "r²SCAN-D4": 7.99, "B2GP-PLYP-D3(BJ)": 8.32, "CCSD(T)": 8.48}, "agreement": "They agree on its sign, and span 0.49 eV (6% of ωB97M-V's).", "of_which_eV": {"zero-point": -0.04, "spin–orbit": 0.0}}, "the_ion's_relaxation_from_the_neutral's_structure_in_ωB97M-V_eV": -0.69, "the_orbital_that_is_emptied_in_ωB97M-V": {"percent_on": {"N 2p": 98}, "rms_radius_Å": 1.9, "without_that_electron_it_is_a": "doublet"}}, "attachment": {"notes": ["At the neutral's structure, GeMe(NH2)3⁻ isn't bound in these calculations, so no vertical affinity is given.", "No form of GeMe(NH2)3⁻ was found that holds its electron and lies less than 1 eV above GeMe(NH2)3, in ωB97X-D3(BJ) and without zero-point energy."]}, "breaking": {"a_threshold_is": "The least energy that an electron has to bring, for two parts at rest in their lowest forms. An ion can appear later than that, since no barrier or rate of breaking is calculated, and attachment happens only at the molecule's resonances, which aren't calculated either. A negative threshold means that the step gives out energy. To break a bond into neutrals or an ion pair, an electron usually has to excite the molecule first, which can take several eV more than the energy given. Only the breaks that are listed were calculated, and another, such as one within a ligand or the loss of H2 or HX, may need less.", "breaks": [{"parts": [{"species": "Ge(NH2)3", "name": "triamidogermanium", "spins": {"Ge(NH2)3": "doublet", "Ge(NH2)3⁺": "singlet", "Ge(NH2)3⁻": "singlet"}, "in_ωB97M-V_eV": {"adiabatic ionisation energy": 6.03, "adiabatic electron affinity": 1.54}}, {"species": "CH3", "name": "methyl radical", "spins": {"CH3": "doublet", "CH3⁺": "singlet", "CH3⁻": "singlet"}, "in_ωB97M-V_eV": {"adiabatic ionisation energy": 9.74, "adiabatic electron affinity": 0.05}}], "thresholds": [{"bond dissociation energy at 0 K": "GeMe(NH2)3 → Ge(NH2)3 + CH3", "eV": {"ωB97M-V": 3.33, "PBE0-D3(BJ)": 3.21, "r²SCAN-D4": 2.98, "B2GP-PLYP-D3(BJ)": 3.3, "CCSD(T)": 3.4}, "agreement": "They agree on its sign, and span 0.42 eV (13% of ωB97M-V's).", "of_which_eV": {"zero-point": -0.2, "spin–orbit": 0.0}}, {"dissociative ionisation": "e⁻ + GeMe(NH2)3 → Ge(NH2)3⁺ + CH3 + 2 e⁻", "eV": {"ωB97M-V": 9.36, "PBE0-D3(BJ)": 9.28, "r²SCAN-D4": 9.19, "B2GP-PLYP-D3(BJ)": 9.3, "CCSD(T)": 9.41}, "agreement": "They agree on its sign, and span 0.22 eV (2% of ωB97M-V's).", "of_which_eV": {"zero-point": -0.18, "spin–orbit": 0.0}, "dissociation_energy_of_GeMe(NH2)3⁺_into_these_in_ωB97M-V_eV": 0.98}, {"dissociative ionisation": "e⁻ + GeMe(NH2)3 → Ge(NH2)3 + CH3⁺ + 2 e⁻", "eV": {"ωB97M-V": 13.07, "PBE0-D3(BJ)": 13.2, "r²SCAN-D4": 13.14, "B2GP-PLYP-D3(BJ)": 13.07, "CCSD(T)": 13.21}, "agreement": "They agree on its sign, and span 0.14 eV (1% of ωB97M-V's).", "of_which_eV": {"zero-point": -0.15, "spin–orbit": 0.0}, "dissociation_energy_of_GeMe(NH2)3⁺_into_these_in_ωB97M-V_eV": 4.7}, {"dissociative attachment": "e⁻ + GeMe(NH2)3 → Ge(NH2)3⁻ + CH3", "eV": {"ωB97M-V": 1.79, "PBE0-D3(BJ)": 1.83, "r²SCAN-D4": 1.62, "B2GP-PLYP-D3(BJ)": 1.83, "CCSD(T)": 1.84}, "agreement": "They agree on its sign, and span 0.22 eV (12% of ωB97M-V's).", "of_which_eV": {"zero-point": -0.24, "spin–orbit": 0.0}}, {"dissociative attachment": "e⁻ + GeMe(NH2)3 → Ge(NH2)3 + CH3⁻", "eV": {"ωB97M-V": 3.28, "PBE0-D3(BJ)": 3.28, "r²SCAN-D4": 3.11, "B2GP-PLYP-D3(BJ)": 3.34, "CCSD(T)": 3.35}, "agreement": "They agree on its sign, and span 0.24 eV (7% of ωB97M-V's).", "of_which_eV": {"zero-point": -0.23, "spin–orbit": 0.0}}, {"ion pair": "e⁻ + GeMe(NH2)3 → Ge(NH2)3⁺ + CH3⁻ + e⁻", "eV": {"ωB97M-V": 9.3, "PBE0-D3(BJ)": 9.36, "r²SCAN-D4": 9.32, "B2GP-PLYP-D3(BJ)": 9.35, "CCSD(T)": 9.36}, "agreement": "They agree on its sign, and span 0.06 eV (1% of ωB97M-V's).", "of_which_eV": {"zero-point": -0.21, "spin–orbit": 0.0}}]}, {"parts": [{"species": "GeMe(NH2)2", "name": "diamido(methyl)germanium", "spins": {"GeMe(NH2)2": "doublet", "GeMe(NH2)2⁺": "singlet", "GeMe(NH2)2⁻": "singlet"}, "in_ωB97M-V_eV": {"adiabatic ionisation energy": 5.85, "adiabatic electron affinity": 1.4}}, {"species": "NH2", "name": "amino radical", "spins": {"NH2": "doublet", "NH2⁺": "triplet", "NH2⁻": "singlet"}, "in_ωB97M-V_eV": {"adiabatic ionisation energy": 11.11, "adiabatic electron affinity": 0.67}}], "thresholds": [{"bond dissociation energy at 0 K": "GeMe(NH2)3 → GeMe(NH2)2 + NH2", "eV": {"ωB97M-V": 3.75, "PBE0-D3(BJ)": 3.6, "r²SCAN-D4": 3.46, "B2GP-PLYP-D3(BJ)": 3.74, "CCSD(T)": 3.84}, "agreement": "They agree on its sign, and span 0.38 eV (10% of ωB97M-V's).", "of_which_eV": {"zero-point": -0.2, "spin–orbit": 0.0}}, {"dissociative ionisation": "e⁻ + GeMe(NH2)3 → GeMe(NH2)2⁺ + NH2 + 2 e⁻", "eV": {"ωB97M-V": 9.6, "PBE0-D3(BJ)": 9.5, "r²SCAN-D4": 9.46, "B2GP-PLYP-D3(BJ)": 9.58, "CCSD(T)": 9.7}, "agreement": "They agree on its sign, and span 0.24 eV (2% of ωB97M-V's).", "of_which_eV": {"zero-point": -0.15, "spin–orbit": 0.0}, "dissociation_energy_of_GeMe(NH2)3⁺_into_these_in_ωB97M-V_eV": 1.23}, {"dissociative ionisation": "e⁻ + GeMe(NH2)3 → GeMe(NH2)2 + NH2⁺ + 2 e⁻", "eV": {"ωB97M-V": 14.85, "PBE0-D3(BJ)": 14.7, "r²SCAN-D4": 14.54, "B2GP-PLYP-D3(BJ)": 14.82, "CCSD(T)": 14.96}, "agreement": "They agree on its sign, and span 0.42 eV (3% of ωB97M-V's).", "of_which_eV": {"zero-point": -0.27, "spin–orbit": 0.0}, "dissociation_energy_of_GeMe(NH2)3⁺_into_these_in_ωB97M-V_eV": 6.48}, {"dissociative attachment": "e⁻ + GeMe(NH2)3 → GeMe(NH2)2⁻ + NH2", "eV": {"ωB97M-V": 2.35, "PBE0-D3(BJ)": 2.36, "r²SCAN-D4": 2.22, "B2GP-PLYP-D3(BJ)": 2.41, "CCSD(T)": 2.41}, "agreement": "They agree on its sign, and span 0.19 eV (8% of ωB97M-V's).", "of_which_eV": {"zero-point": -0.26, "spin–orbit": 0.0}}, {"dissociative attachment": "e⁻ + GeMe(NH2)3 → GeMe(NH2)2 + NH2⁻", "eV": {"ωB97M-V": 3.08, "PBE0-D3(BJ)": 3.06, "r²SCAN-D4": 2.93, "B2GP-PLYP-D3(BJ)": 3.1, "CCSD(T)": 3.11}, "agreement": "They agree on its sign, and span 0.18 eV (6% of ωB97M-V's).", "of_which_eV": {"zero-point": -0.21, "spin–orbit": 0.0}}, {"ion pair": "e⁻ + GeMe(NH2)3 → GeMe(NH2)2⁺ + NH2⁻ + e⁻", "eV": {"ωB97M-V": 8.93, "PBE0-D3(BJ)": 8.96, "r²SCAN-D4": 8.92, "B2GP-PLYP-D3(BJ)": 8.93, "CCSD(T)": 8.98}, "agreement": "They agree on its sign, and span 0.06 eV (1% of ωB97M-V's).", "of_which_eV": {"zero-point": -0.16, "spin–orbit": 0.0}}]}], "notes": ["In ωB97M-V the lowest dissociative ionisation here is e⁻ + GeMe(NH2)3 → Ge(NH2)3⁺ + CH3 + 2 e⁻, at 9.36 eV. It's the lowest in the other methods too.", "In ωB97M-V the lowest dissociative attachment here is e⁻ + GeMe(NH2)3 → Ge(NH2)3⁻ + CH3, at 1.79 eV. It's the lowest in the other methods too."]}, "structures": [{"species": "GeMe(NH2)3", "spin": "singlet", "in_ωB97X-D3(BJ)": {"parts": [{"part": "Ge", "count": 1, "Hirshfeld_charge_e": 0.5}, {"part": "Me", "count": 1, "distances_Å": {"Ge–C": 1.942}, "Hirshfeld_charge_e": -0.07}, {"part": "NH2", "count": 2, "distances_Å": {"Ge–N": 1.839}, "Hirshfeld_charge_e": -0.15}, {"part": "NH2", "count": 1, "distances_Å": {"Ge–N": 1.829}, "Hirshfeld_charge_e": -0.13}], "angles_degrees": {"C–Ge–N": [107, 119], "N–Ge–N": [102, 120]}, "zero_point_energy_eV": 3.118, "atoms_Å": "Ge 0.000 0.000 0.000; C 1.064 0.366 -1.583; H 1.812 1.143 -1.367; H 0.418 0.709 -2.404; H 1.594 -0.541 -1.915; N -1.303 -1.200 -0.494; H -1.906 -1.512 0.257; H -0.987 -2.002 -1.022; N -0.978 1.351 0.752; H -0.435 2.113 1.134; H -1.725 1.713 0.176; N 1.174 -0.433 1.348; H 0.741 -0.692 2.225; H 1.884 -1.113 1.113"}}, {"species": "GeMe(NH2)3⁺", "spin": "doublet", "⟨S²⟩_in_ωB97M-V": 0.76, "starts_relaxed": {"by the learned potential": 32, "by DFT": 3}, "in_ωB97X-D3(BJ)": {"parts": [{"part": "Ge", "count": 1, "Hirshfeld_charge_e": 0.61, "Hirshfeld_spin": 0.01}, {"part": "Me", "count": 1, "distances_Å": {"Ge–C": 1.906}, "Hirshfeld_charge_e": 0.07, "Hirshfeld_spin": 0.0}, {"part": "NH2", "count": 2, "distances_Å": {"Ge–N": 1.877}, "Hirshfeld_charge_e": 0.17, "Hirshfeld_spin": 0.5}, {"part": "NH2", "count": 1, "distances_Å": {"Ge–N": 1.768}, "Hirshfeld_charge_e": -0.01, "Hirshfeld_spin": 0.0}], "angles_degrees": {"C–Ge–N": [114, 119], "N–Ge–N": [84, 110]}, "zero_point_energy_eV": 3.079, "atoms_Å": "Ge 0.000 0.000 0.000; C 1.023 0.293 -1.580; H 1.701 1.146 -1.431; H 0.361 0.508 -2.431; H 1.617 -0.603 -1.808; N -1.460 -1.154 -0.248; H -1.954 -1.563 0.539; H -2.027 -1.140 -1.089; N -1.334 1.285 0.291; H -1.800 1.375 1.188; H -1.882 1.681 -0.465; N 0.831 -0.379 1.514; H 1.835 -0.445 1.558; H 0.377 -0.531 2.400"}}], "run_times": ["ωB97X-D3(BJ) relaxations of a neutral species, with its vibrations, and its single points in four functionals and with spin–orbit coupling, and its ions at that structure, its Hartree–Fock orbitals and its dipole in small fields, in PySCF, 5 runs (3 to 14 atoms): 35 to 828 s each on 4 vCPUs (AMD EPYC).", "CCSD(T) in a quadruple-zeta basis, in PySCF, 15 runs (10 to 14 atoms): 92 to 1,788 s each on 16 vCPUs (AMD EPYC, Intel Xeon).", "search over the ions' shapes, conformers and spins, with the learned potential OrbMol-v2, 5 runs (3 to 14 atoms): 16 to 78 s each on 4 vCPUs (AMD EPYC, Intel Xeon).", "ωB97X-D3(BJ) relaxations of a cation, with its vibrations, and its single points in four functionals and with spin–orbit coupling, in PySCF, 5 runs (3 to 14 atoms): 17 to 1,562 s each on 4 vCPUs (AMD EPYC).", "ωB97X-D3(BJ) relaxations of an anion, in PySCF (14 atoms): 530 s on 4 vCPUs (AMD EPYC).", "ωB97X-D3(BJ) relaxations of an anion, with its vibrations, and its single points in four functionals and with spin–orbit coupling, in PySCF, 4 runs (3 to 11 atoms): 26 to 791 s each on 4 vCPUs (AMD EPYC).", "CCSD(T) in a quadruple-zeta basis, in PySCF, 6 runs (3 to 4 atoms): 9 to 14 s each on 4 vCPUs (AMD EPYC)."]}